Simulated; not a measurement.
{"step": "Al(C2H5)3* → Al(C2H5)2* + C2H5*", "covered_by": "iPr-amd*, 2 in the cell, or 1.1 a nm²", "abbreviations": {"iPr-amd": "N,N'-diisopropylacetamidinate, C8H17N2"}, "face": "θ-CuAl₂(001)", "about": "Part of a network of reactions for the thermal atomic layer deposition of CuAl2 on itself. The slab was cut from the crystal at rev-vdW-DF2's lattice (a = 6.044, c = 4.870 Å), and is 7.1 Å thick, with its lowest 55% of atoms held and Al outermost. In rev-vdW-DF2 it had the lowest surface energy of 29 endings of 9 low-index faces that aren't polar, each in its smallest cell, at chemical potentials midway between those of the film's equilibria with its two neighbouring solids. In rev-vdW-DF2's tests of this slab with Cl, CO and an adatom, a finer k-mesh than the energies' moved an energy of adsorption by up to 0.07 eV (5.8%), a wider cell (where the site was the same) by 0.02 eV (1.8%), and more held layers by 0.10 eV (8.0%), where the percentages are of those energies' mean size. The film is taken to be this form of the crystal, though it may grow in another, or be amorphous.", "method": "Plane-wave PAW DFT in our DFT code. rev-vdW-DF2 made the structures and vibrations, from starts that learned potentials proposed, and r²SCAN+rVV10, optB88-vdW and RPBE are single points on those structures. optB88-vdW is close kin to rev-vdW-DF2, so their agreement shows little. RPBE has no dispersion, so it binds large fragments too weakly, to the slab and to each other. A star marks what is adsorbed. Energies are electronic, with no zero-point energy unless they say so. PET-MAD ran with D3 dispersion. The slab is Al80Cu30, with its lowest 60 atoms held, in a cell of 1.83 nm² by 25 Å, with a dipole correction. Its k-mesh is 2×2 shifted for structures and 3×3 for energies, which are extrapolated from a Gaussian smearing of 0.2 eV. Each energy had a search for lower electronic states. rev-vdW-DF2's also tested for a magnet, and the other methods have spin only where it found one. In a bond or a structure the slab's atoms are marked (s) and the layer's (l), and z is from the slab's highest atom under the layer alone. Atoms count as bonded within 1.22 times the sum of their covalent radii plus 0.1 Å, and hollows of different stacking aren't told apart. Wavenumbers are with the slab held still, so by the reduced mass the stretch of a bond to one of its atoms is too low, by up to about half where that atom is much the lighter. The layer is held still too, so the stretch of a heavy atom's bond to one of its light atoms can be several times too low. The layer's copies are spectators, and whatever the equation names is added to them. Every structure has that same count, which stay whole on the slab but are arranged anew, and its energy is taken against the layer alone, as its own search arranged it, which needn't be the lowest way. What is added can squeeze the spectators into the rest of a small cell, which can cost more than on a wide face at this coverage. Only a metal atom that is added, bare or in a complex, may bond to spectators, and not if one of its ligands is their like. Any other bond to one counts as another species, and so as another step. Whether such a layer would form, or last at a process's temperature, isn't tested here. Each reactant and product is at its lowest found, in a cell of its own with the whole layer. But Al(C2H5)3* was sought by landing the free molecule, so a lower form may lie behind a barrier. A path may pass through such a form, and the values still count from the given one.", "the_layer_alone_in_rev-vdW-DF2": {"copies_by_their_bonds": {"N to 1 Al (×2)": 2}}, "search": "The learned potential PET-MAD began 18 scans and 40 guesses with the bonds half made, tried tops in 64 further arrangements of the spectators, and refined the lowest. DFT tried 3 of its lowest paths, and a lower one may exist. Moves between sites, of the spectators too, are taken to be faster than the step.", "known_errors": ["Against 15 barriers of small molecules on Ru, Rh, Ir and NiAl, derived from measurements (three are those of functionals that match molecular beams, one of them RPBE), the mean absolute error was 0.41 eV (46% of the mean size) in rev-vdW-DF2, 0.50 (55%) in r²SCAN+rVV10, 0.35 (39%) in optB88-vdW and 0.16 (18%) in RPBE. On average rev-vdW-DF2 put the 7 from the gas 0.56 eV (77%) too low, the 5 splittings on the surface 0.29 eV (31%) too low and the 3 recombinations 0.28 eV (22%) too high. In rev-vdW-DF2, 29 differences between them of over 0.2 eV (0.87 on average) were 58% off, and 86% had the right sign. So rev-vdW-DF2 missed our pass mark (0.2 eV and 25%, with differences under 50% off and 85% right in sign). RPBE met it. Trends between faces are barely tested. No measured case had a halogen, a precursor or a large ligand, or was on Mo or a silicide.", "In all 26 whole reactions that were checked against tabulated enthalpies (of metal halides, carbonyls and RuO₄), all four methods put the way from the gaseous precursor to the film too far uphill, by a mean 1.6 to 1.9 eV a molecule (47% to 57% of the mean size). Their spread doesn't show this error, and how it's shared among the steps is unknown.", "That check is of clean faces. Among spectators only two values were checked, water's binding among O on Ru and CO's barrier to burning among O on Rh (with 0.44 of a layer, against the measured 0.5), and the mean absolute error was 0.18 eV (20% of the mean size) in rev-vdW-DF2, 0.33 (37%) in r²SCAN+rVV10, 0.18 (21%) in optB88-vdW and 0.27 (30%) in RPBE. These are too few for a pass.", "A lower arrangement may exist. A fragment that is no step's reactant has seldom had such a start.", "Of 161 random states and tops on covered faces, a search twice as long from another seed found one lower by over 0.1 eV for 29 (18%), by 1.12 eV at most, and only a higher one for 25. It found one for 1 of the 2 that had none.", "In 14 random cases with no spin in the narrower cells, VASP's r²SCAN+rVV10 gave the saddles' heights over their two ends within 0.008 eV of this program's on average (1.0% of their mean size), and 0.04 eV at worst."], "outcome": "In DFT a rough band between a minimum of the reactants and one of the products showed no saddle above both, so the top is the highest minimum on it.", "top_above_the_reactants_eV": {"covered": {"rev-vdW-DF2": 0.1, "r²SCAN+rVV10": 0.2, "optB88-vdW": 0.07, "RPBE": 0.02, "range": "0.18 eV, of values near zero (0.13 eV without RPBE)"}, "clean": {"rev-vdW-DF2": 0.15, "r²SCAN+rVV10": 0.05, "optB88-vdW": 0.23, "RPBE": 0.27}}, "top_above_the_free_molecule_eV": {"covered": {"rev-vdW-DF2": -1.06, "r²SCAN+rVV10": -1.08, "optB88-vdW": -1.28, "RPBE": 0.75, "range": "2.03 eV, 195% of their mean size (0.22 eV without RPBE)", "signs": "differ, but only by RPBE's"}, "clean": {"rev-vdW-DF2": -1.08, "r²SCAN+rVV10": -1.29, "optB88-vdW": -1.07, "RPBE": 0.25}}, "rise_of_the_top_from_the_clean_face_eV": {"rev-vdW-DF2": 0.02, "r²SCAN+rVV10": 0.21, "optB88-vdW": -0.21, "RPBE": 0.49, "range": "0.70 eV, 301% of their mean size (0.42 eV without RPBE)", "signs": "differ"}, "entrance": "PET-MAD pressed the molecule through the layer onto the slab and lifted it off in several ways, and DFT relaxed only the highest point of the lowest one or two, with the height of its centre held and springs that keep its bonds from stretching far, which can raise it. A point whose layer then moved by over 0.8 Å is passed over, so the easiest way in may be lower. It lay 6.6 Å from the slab, and at -0.25 eV against the free molecule in rev-vdW-DF2. So no clear barrier over the gas was seen, but the potential may hide one further in. The layer moved by up to 0.4 Å in that relaxation, so a point further in may lie higher.", "rates": {"about": "By transition-state theory, at kT/h over the highest in free energy of the top and the two sides, with no tunnelling, diffusion or count of equivalent paths. Where two fragments meet, a constant is per site, and is to be multiplied by both coverages. The adsorbate's atoms vibrate harmonically on a rigid slab, with imaginary modes and those under 50 cm⁻¹ raised to that, which understates the entropy of what is loosely bound. They leave out the layer's own vibrations and the entropy of its arrangements. The products apart have no energy here, so no rise to them is counted.", "°C": [200, 300, 400], "forward": {"rev-vdW-DF2_zero_point_change_to_the_top_eV": 0.01, "rev-vdW-DF2_prefactor_over_the_top_at_300_°C_per_s": "4.3e+12", "log10_rate_constant_per_s": {"rev-vdW-DF2": [11.4, 11.6, 11.9], "r²SCAN+rVV10": [10.4, 10.8, 11.1], "optB88-vdW": [11.8, 12.0, 12.1], "RPBE": [12.3, 12.4, 12.5], "range": [1.9, 1.6, 1.4], "range_without_RPBE": [1.4, 1.2, 1.0]}}, "from_the_gas": {"about": "Of an ideal gas that is trapped at every collision, and then either leaves or takes this step, on 15 sites a nm². It assumes a free way to where the path begins, which may be a ready hole in the layer, so the real chance may be orders of magnitude lower.", "collisions_per_site_and_s_at_10_Pa": [7600.0, 6900.0, 6300.0], "log10_chance_per_collision_if_the_way_in_is_free": {"rev-vdW-DF2": [0.0, 0.0, 0.0], "r²SCAN+rVV10": [0.0, 0.0, 0.0], "optB88-vdW": [0.0, 0.0, 0.0], "RPBE": [-14.4, -12.8, -11.6], "range": [14.4, 12.8, 11.6], "range_without_RPBE": [0.0, 0.0, 0.0]}}}, "in_rev-vdW-DF2": {"apart": {"Al(C2H5)3*": "Al to 2 Al; C to 1 Al"}, "along_the_path": {"before": {"eV_against_the_top_on_the_structures_mesh": 0.0, "parting_Al1–C16_Å": 2.36, "bonded": "Al to 2 Al; C to 1 Al"}, "top": {"eV_against_the_top_on_the_structures_mesh": 0.0, "parting_Al1–C16_Å": 2.36, "bonded": "Al to 2 Al; C to 1 Al"}, "after": {"eV_against_the_top_on_the_structures_mesh": -0.35, "parting_Al1–C16_Å": 4.68, "bonded": "Al to 2 Al; C to 1 Al"}}, "at_the_top": {"bonds_to_the_slab_Å": {"Al1–Al(s)": [2.64, 2.87], "C16–Al(s)": [2.14]}, "own_bonds_Å": {"Al1–C2": 2.0, "C2–C5": 1.54, "Al1–C9": 2.01, "C9–C12": 1.53, "Al1–C16": 2.36, "C16–C19": 1.53}, "bader_charge_e": "not given, as its basins were doubtful", "work_function_eV": {"the_layer_alone": 2.96, "with_it": 3.13}, "wavenumbers_cm-1": "57 68 74 76 81 95 108 129 141 150 186 193 210 225 229 242 265 307 370 499 518 571 596 631 880 881 895 922 931 957 974 988 1002 1151 1155 1161 1183 1205 1209 1350 1353 1355 1388 1393 1400 1427 1430 1437 1439 1445 1449 2858 2873 2874 2879 2892 2892 2904 2914 2920 2940 2942 2962 2963 2963 2977", "to_the_nearest_spectators_Å": ["H3–H(l) 2.21", "H14–H(l) 2.34"], "structure_Å": "Al1 0.00 0.00 2.19; C2 1.33 1.26 3.00; H3 2.20 1.43 2.34; H4 1.74 0.79 3.92; C5 0.69 2.62 3.34; H6 -0.18 2.51 4.01; H7 0.33 3.12 2.43; H8 1.40 3.30 3.83; C9 -1.45 -0.50 3.49; H10 -0.96 -0.52 4.49; H11 -2.17 0.34 3.53; C12 -2.18 -1.82 3.25; H13 -1.49 -2.66 3.12; H14 -2.86 -2.09 4.07; H15 -2.79 -1.78 2.32; C16 1.20 -2.03 2.13; H17 0.94 -3.09 1.97; H18 0.56 -1.81 3.01; C19 2.67 -1.90 2.55; H20 2.82 -2.16 3.61; H21 3.31 -2.56 1.94; H22 3.05 -0.87 2.41; Al(s) 1.00 -1.61 0.04; Al(s) -1.03 0.61 -0.16; H(l) 4.30 1.12 2.93; H(l) -4.82 -0.80 4.04"}}, "notes": ["Some of the clean face's values are from a cell of another width.", "In RPBE the reactant lies above the free molecule at this structure, so barriers and rates from that state mean little there."], "notes_on_the_results": {"doubts": ["Al(C2H5)3*, with the layer, moves an atom of the slab by about 0.83 Å, so it doesn't simply lie on the face as that was cut.", "Another path has a saddle in rev-vdW-DF2, at +0.32 eV from this top."]}, "run_times": ["a search for a fragment's layers with the learned potential PET-MAD (245 atoms): 4,345 s on 16 vCPUs (AMD EPYC).", "anneals by molecular dynamics, and relaxations with a learned potential, and not DFT (164 atoms): 120 s on one shared H100.", "relaxations with a learned potential, and not DFT (164 atoms): 2 s on one shared H100.", "rev-vdW-DF2 relaxation of a slab in our DFT code, 5 runs (164 atoms): 135 to 304 s each on 16 vCPUs (AMD EPYC).", "rev-vdW-DF2 single point on a slab in our DFT code, with a search for lower electronic states, 4 runs (164 to 186 atoms): 42 to 429 s each on 16 vCPUs (AMD EPYC, Intel Xeon).", "a search for a fragment's poses with the learned potential PET-MAD (132 atoms): 2,181 s on 16 vCPUs (AMD EPYC).", "a search for a step's saddles with the learned potential PET-MAD, 2 runs (132 to 186 atoms): 1,616 to 2,678 s each on 16 vCPUs (AMD EPYC).", "a search for a fragment's poses among spectators with the learned potential PET-MAD (186 atoms): 3,101 s on 16 vCPUs (AMD EPYC).", "rev-vdW-DF2 search for a saddle and its ends in our DFT code, with the learned potential PET-MAD choosing the steps (186 atoms): 3,019 s on 16 vCPUs (AMD EPYC).", "r²SCAN+rVV10 single point on a slab in our DFT code, with a search for lower electronic states, 2 runs (164 to 186 atoms): 453 to 535 s each on 16 vCPUs (Intel Xeon).", "optB88-vdW single point on a slab in our DFT code, with a search for lower electronic states, 2 runs (164 to 186 atoms): 85 to 101 s each on 16 vCPUs (AMD EPYC, Intel Xeon).", "RPBE single point on a slab in our DFT code, with a search for lower electronic states, 2 runs (164 to 186 atoms): 65 s each on 16 vCPUs (AMD EPYC).", "rev-vdW-DF2 force constants of an adsorbate by finite differences in our DFT code, 4 runs (186 atoms): 674 to 1,948 s each on 16 vCPUs (AMD EPYC, Intel Xeon)."]}